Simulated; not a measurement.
{"formula": "C12H20N2O", "space_group": "P2_1", "property": "spin–orbit splittings at the band edges", "method": {"name": "r²SCAN with spin–orbit coupling", "program": "dft", "known_error": "In our tests on 11 semiconductors with no atom heavier than tellurium, r²SCAN's split-off energies were typically 5% under the measured ones (in Carrier and Wei, arXiv:cond-mat/0403409), while its gaps are usually too narrow, and its spin splittings have had only one test against measurement (Sakano et al., arXiv:1205.3005)."}, "notes": ["The bands, and so the gap, were made self-consistent with spin–orbit coupling, with no atom moved.", "Coordinates of k are in the reciprocal axes of the conventional cell.", "The remaining notes are on the crystal's structure and ground state.", "In a crystal of molecules, the gap in r²SCAN+rVV10 was typically 35 to 45% narrower than by G₀W₀ in our tests."], "structure": {"cell": {"a": 8.385, "b": 6.308, "c": 10.903, "beta": 104.92}, "sites": [["C", "2a", 0.0069, 0, 0.3314], ["C", "2a", 0.0392, 0.2202, 0.8726], ["C", "2a", 0.0638, 0.6643, 0.244], ["C", "2a", 0.0936, 0.5546, 0.7868], ["C", "2a", 0.0906, 0.8045, 0.3482], ["C", "2a", 0.1178, 0.4168, 0.8895], ["C", "2a", 0.2411, 0.8795, 0.5713], ["C", "2a", 0.3434, 0.1622, 0.1971], ["C", "2a", 0.361, 0.0609, 0.5659], ["C", "2a", 0.4004, 0.1735, 0.6934], ["C", "2a", 0.3926, 0.8616, 0.0611], ["C", "2a", 0.4568, 0.9791, 0.1867], ["H", "2a", 0.0232, 0.1105, 0.4096], ["H", "2a", 0.0572, 0.1099, 0.9514], ["H", "2a", 0.125, 0.5109, 0.2566], ["H", "2a", 0.1521, 0.7094, 0.7992], ["H", "2a", 0.1296, 0.9452, 0.592], ["H", "2a", 0.1959, 0.4622, 0.9809], ["H", "2a", 0.217, 0.1061, 0.1856], ["H", "2a", 0.2821, 0.6338, 0.4556], ["H", "2a", 0.3006, 0.7777, 0.6511], ["H", "2a", 0.2875, 0.2468, 0.7061], ["H", "2a", 0.2726, 0.7904, 0.0582], ["H", "2a", 0.3042, 0.1735, 0.4904], ["H", "2a", 0.3422, 0.2779, 0.1223], ["H", "2a", 0.3844, 0.2417, 0.2887], ["H", "2a", 0.3745, 0.9708, -0.0192], ["H", "2a", 0.3646, 0.7686, 0.2911], ["H", "2a", 0.4397, 0.0537, 0.7685], ["H", "2a", 0.4196, 0.5405, 0.8089], ["H", "2a", 0.4767, 0.737, 0.0475], ["H", "2a", 0.4919, 0.9416, 0.453], ["O", "2a", 0.4897, 0.4827, 0.4557], ["N", "2a", 0.196, 0.7443, 0.4611], ["N", "2a", 0.4756, 0.8398, 0.2983]], "relaxed_in": "r²SCAN+rVV10", "starting_structure": "a measured one from the Crystallography Open Database"}, "values": {"r²SCAN_gap_without_the_coupling_eV": 3.43, "r²SCAN_gap_with_the_coupling_eV": 3.43, "valence_top_at": "zone-boundary point k = (0, 0, 0.5)", "conduction_bottom_at": "Γ", "valence_spin_splitting_meV": 0, "valence_spin_splitting_coefficient_α_eV_Å": "under 0.05", "conduction_spin_splitting_meV": 0, "conduction_spin_splitting_coefficient_α_eV_Å": "under 0.05"}, "ground_state": {"method": "r²SCAN+rVV10", "program": "dft", "energy_above_hull_meV_per_atom": 117, "magnetic_order": "none"}, "notes_on_the_results": {"notes": ["Without the coupling, neither edge is a threefold level that lies clear of the other bands, so no split-off energy is given.", "Spins at the valence edge: the band's two branches lie within 1 meV of each other. Near the zone-boundary point k = (0, 0, 0.5) they have no splitting that is linear in k, or one with a coefficient under 0.05 eV Å.", "Spins at the conduction edge: the band's two branches lie within 1 meV of each other. Near Γ they have no splitting that is linear in k, or one with a coefficient under 0.05 eV Å.", "The remaining notes are on the crystal's structure and ground state.", "Its volume ends 9% smaller than in the measured structure from which it began. The calculation leaves out thermal and zero-point expansion."]}, "run_times": {"this_property": ["r²SCAN single point, 2 runs (70 atoms): 11 s (18 k-points) and 24 s (72 k-points) on 16 vCPUs (Intel Xeon).", "r²SCAN single point with band energies, 2 runs (70 atoms, 18 k-points): 15 s (bands at 21 k-points) and 29 s (bands at 56 k-points) on 16 vCPUs (AMD EPYC).", "r²SCAN+SOC single point with band energies (70 atoms, 18 k-points, with a search for the band edges over many further k-points): 3.8 min on 16 vCPUs (Intel Xeon).", "Together these used 82 vCPU-minutes."]}}